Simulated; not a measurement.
{"formula": "K2PdF5", "space_group": "P4/mmm", "property": "a calculation that gave no result", "of": {"calculation": "a fit to the energies of spin orders", "settings": {"transition": "Néel"}}, "method": {"name": "a fit to the energies of spin orders, for the crystal as relaxed in r²SCAN", "program": "The DFT code for the ground state"}, "notes": ["The remaining notes are on the crystal's structure and ground state.", "r²SCAN can choose the wrong magnetic order, or give one to a crystal that really has none."], "caution": "The crystal's structure or ground state is in some doubt; see the notes after the results.", "structure": {"cell": {"a": 5.817, "c": 4.176}, "sites": [["K", "2e", 0, 0.5, 0.5], ["Pd", "1a", 0, 0, 0], ["F", "1b", 0, 0, 0.5], ["F", "4j", 0.2379, 0.2379, 0]], "relaxed_in": "r²SCAN", "starting_structure": "a calculated one from the Alexandria database"}, "ground_state": {"method": "r²SCAN", "program": "dft", "energy_above_hull_meV_per_atom": 27, "magnetic_order": "antiferromagnetic"}, "notes_on_the_results": {"notes": ["The calculation in r²SCAN gave no ordering temperature. The couplings were to be fitted to the energies of collinear orders. 16 runs were made, in cells of up to 32 atoms, of which 13 are left out, for moments that changed their sizes or directions. The k-meshes have 32 to 36 points. That leaves too few to fix the couplings, so there are no values. Spins that turn over or change size with their order don't follow a Heisenberg model.", "The remaining notes are on the crystal's structure and ground state.", "Without a U, the gap in r²SCAN of a compound with moments on an open d shell can be several times too narrow."]}, "run_times": {"this_calculation": ["r²SCAN single point, 29 runs (spin-polarised): from 11 s (16 atoms, 36 k-points) to 88 s (32 atoms, 16 k-points) on 4 vCPUs (Intel Xeon), summing to 14 min."]}}